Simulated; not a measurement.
{"formula": "HgCdS2", "space_group": "I-42d", "property": "phonon spectrum", "method": {"name": "harmonic phonons by finite displacements in r²SCAN+rVV10", "program": "The DFT code for the forces and phonopy 4.13 for the interpolation, with our own scripts for the force constants and sums", "known_error": "In our tests of r²SCAN on insulators without moments, the highest optical frequency at Γ, without any longitudinal shift, was typically 1.3% from the measured one (91 crystals) and the entropy at 298 K 1.2% (62), with nine in ten within about 6 and 4%, but one soft polar mode was 30% too low."}, "notes": ["The force constants are from frozen waves at 4 distinct wavevectors, on a superlattice that is at least 11 Å across.", "The LO–TO splitting is from Born charges and ε∞ found by perturbation theory with r²SCAN.", "The optical frequencies at Γ are without the shift of the longitudinal modes.", "The sums over the modes are given whether or not the crystal survives to each temperature, and leave out anharmonicity and thermal expansion.", "An instability between the calculated wavevectors could be missed, as could a weak one to a uniform strain.", "The Debye temperature is that of a Debye spectrum with the same mean frequency, and can lie far from the usual one, which rests on the sound waves.", "The dispersion's lines are in the reciprocal axes of the conventional cell, and run from Γ up to the wave that doubles the primitive cell. A point with * is interpolated, which is least sure for the lowest branches, and can make a real mode imaginary. At ζ = 0 the longitudinal modes have their shift for that direction.", "Wavevectors q are in the reciprocal axes of the conventional cell.", "The values leave out spin–orbit coupling.", "The remaining notes are on the crystal's structure and ground state.", "Without spin–orbit coupling, a narrow gap in r²SCAN+rVV10 of a compound of Sb, Te, Hg or Tl can be too wide as well as too narrow."], "values": {"has_imaginary_modes": false, "highest_frequency_cm-1": 297, "optical_frequencies_at_gamma_cm-1": [26, 26, 37, 39, 55, 55, 114, 114, 128, 204, 205, 205, 263, 263, 271, 273, 279, 279, 286, 286, 289], "highest_longitudinal_frequency_at_gamma_cm-1": 294, "frequencies_at_zone_boundary_cm-1": {"q = (0, 0, 1)": [19, 19, 31, 31, 32, 32, 45, 45, 92, 92, 125, 125, 236, 236, 242, 242, 263, 263, 274, 274, 282, 282, 288, 288], "q = (1/2, 1/2, 0)": [21, 21, 26, 26, 34, 34, 53, 53, 102, 102, 118, 118, 226, 226, 234, 234, 248, 248, 269, 269, 290, 290, 297, 297], "q = (1/2, 0, 1/2)": [25, 26, 30, 40, 41, 44, 54, 56, 87, 103, 114, 116, 224, 239, 247, 252, 256, 263, 272, 275, 284, 287, 289, 292]}, "dispersion_cm-1": {"(ζ, 0, 0)": {"ζ = 0": [0, 0, 0, 26, 26, 37, 39, 55, 57, 114, 115, 128, 204, 205, 259, 263, 269, 271, 273, 279, 283, 286, 286, 289], "ζ = 1/4*": [16, 21, 27, 31, 39, 41, 45, 55, 58, 113, 114, 124, 213, 217, 252, 257, 270, 270, 274, 276, 277, 288, 290, 291], "ζ = 1/2*": [21, 29, 31, 32, 44, 45, 54, 57, 84, 106, 110, 119, 226, 239, 240, 253, 263, 264, 270, 276, 280, 288, 291, 291], "ζ = 3/4*": [22, 25, 32, 33, 36, 45, 46, 53, 93, 95, 117, 122, 231, 236, 241, 250, 259, 266, 269, 274, 283, 287, 288, 289], "ζ = 1": [19, 19, 31, 31, 32, 32, 45, 45, 92, 92, 125, 125, 236, 236, 242, 242, 263, 263, 274, 274, 282, 282, 288, 288]}, "(ζ, ζ, 0)": {"ζ = 0": [0, 0, 0, 26, 26, 37, 39, 55, 57, 114, 115, 128, 204, 205, 259, 263, 269, 271, 273, 279, 283, 286, 286, 289], "ζ = 1/8*": [15, 20, 26, 28, 33, 39, 40, 56, 56, 113, 115, 126, 208, 209, 255, 261, 269, 270, 274, 276, 279, 287, 290, 292], "ζ = 1/4*": [23, 24, 28, 31, 38, 45, 48, 55, 68, 111, 115, 122, 216, 223, 246, 252, 260, 262, 268, 277, 281, 289, 294, 296], "ζ = 3/8*": [22, 22, 30, 31, 33, 39, 52, 53, 88, 108, 116, 120, 222, 231, 237, 243, 246, 254, 261, 277, 286, 290, 296, 297], "ζ = 1/2": [21, 21, 26, 26, 34, 34, 53, 53, 102, 102, 118, 118, 226, 226, 234, 234, 248, 248, 269, 269, 290, 290, 297, 297]}, "(0, 0, ζ)": {"ζ = 0": [0, 0, 0, 26, 26, 39, 40, 55, 55, 114, 114, 128, 205, 205, 263, 263, 264, 271, 273, 279, 279, 286, 286, 294], "ζ = 1/4*": [9, 9, 24, 26, 26, 38, 40, 54, 54, 116, 116, 125, 208, 208, 262, 262, 263, 270, 274, 279, 279, 285, 286, 293], "ζ = 1/2*": [17, 17, 28, 28, 34, 35, 50, 50, 53, 118, 120, 120, 216, 216, 257, 257, 261, 268, 277, 277, 277, 285, 286, 292], "ζ = 3/4*": [19, 19, 30, 30, 32, 32, 47, 47, 73, 106, 123, 123, 227, 227, 250, 250, 261, 265, 275, 275, 279, 284, 287, 290], "ζ = 1": [19, 19, 31, 31, 32, 32, 45, 45, 92, 92, 125, 125, 236, 236, 242, 242, 263, 263, 274, 274, 282, 282, 288, 288]}}, "density_of_states": {"bin_width_cm-1": 20, "percent_of_modes": [1, 21, 12, 1, 3, 11, 1, 0, 0, 0, 2, 8, 11, 13, 16]}, "mean_frequency_cm-1": 162, "mean_frequency_by_element_cm-1": {"Hg": 56, "Cd": 98, "S": 246}, "debye_temperature_of_the_mean_frequency_K": 310, "widest_gap_cm-1": 76, "branch_groups": [{"branches": 12, "range_cm-1": [0, 128], "kinetic_energy_percent": {"Hg": 48, "Cd": 44}}, {"branches": 12, "range_cm-1": [204, 297], "kinetic_energy_percent": {"S": 92}}], "zero_point_energy_meV_per_atom": 30.1, "vibrational_free_energy_meV_per_atom": {"50 K": 28, "100 K": 20, "200 K": -6, "298 K": -43, "600 K": -199, "1000 K": -465}, "vibrational_entropy_J_per_K_mol_atoms": {"50 K": 9.7, "100 K": 18.5, "200 K": 31.6, "298 K": 40.6, "600 K": 57.4, "1000 K": 70.0}, "isochoric_heat_capacity_J_per_K_mol_atoms": {"50 K": 10.0, "100 K": 15.8, "200 K": 21.5, "298 K": 23.3, "600 K": 24.5, "1000 K": 24.8}, "isochoric_specific_heat_at_298_K_J_per_g_K": 0.247, "mean_on_site_force_constant_N_per_m": {"Hg": 69, "Cd": 96, "S": 122}, "rms_displacement_along_one_axis_at_298_K_Å": {"Hg": 0.186, "Cd": 0.147, "S": 0.134}, "rms_displacement_along_one_axis_at_0_K_Å": {"Hg": 0.049, "Cd": 0.048, "S": 0.054}, "rms_displacement_by_axis_at_298_K_Å": {"Hg": {"c": 0.182, "perpendicular to c": 0.188}, "Cd": {"c": 0.146, "perpendicular to c": 0.147}, "S": {"c": 0.134, "perpendicular to c": 0.134}}}, "structure": {"cell": {"a": 5.866, "c": 11.767}, "sites": [["Hg", "4a", 0, 0, 0], ["Cd", "4b", 0, 0, 0.5], ["S", "8d", 0.2535, 0.25, 0.125]], "relaxed_in": "r²SCAN+rVV10", "starting_structure": "a calculated one from the Alexandria database"}, "ground_state": {"method": "r²SCAN+rVV10", "program": "dft", "energy_above_hull_meV_per_atom": 26, "magnetic_order": "none"}, "notes_on_the_results": {"notes": ["The zone's boundary is listed only where a wave doubles the cell. The softest mode there has 93% of its kinetic energy on Hg, and moves the atoms mostly perpendicular to c. Hg moves furthest."]}, "run_times": {"this_property": ["r²SCAN+rVV10 single point (8 atoms, 256 k-points): 19 s on 4 vCPUs (AMD EPYC).", "r²SCAN+rVV10 single point, 31 runs: from 9 s (8 atoms, 256 k-points) to 30 s (16 atoms, 128 k-points) on 16 vCPUs (AMD EPYC), summing to 11 min.", "r²SCAN DFPT permittivity and Born charges with their ground state (8 atoms, 200 k-points, further k-points of its own for the field's response): 32 s on 16 vCPUs (AMD EPYC).", "phonopy, phonon spectrum and thermal properties from given force constants (8 atoms): 2 s on 4 vCPUs (Intel Xeon).", "phonopy, phonon density of states from given force constants (8 atoms): 2 s on 4 vCPUs (Intel Xeon).", "phonopy, phonon dispersion from given force constants (8 atoms): 2 s on 4 vCPUs (Intel Xeon).", "Together these used 3.2 vCPU-hours."]}}